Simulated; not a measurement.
{"formula": "SrBiO3", "space_group": "P2_1/c", "property": "Bader charges", "method": {"name": "r²SCAN, with Bader's analysis of the density", "program": "our DFT code", "known_error": "In our tests on over 100 crystals, our DFT code's and VASP's mean charges of an element differed by 0.01 e in the median, and by about 0.3 e at most, in perchlorates, where our DFT code's match a calculation with all the electrons."}, "notes": ["Sites are numbered by element in the order of the structure's list, and are given only where an element's atoms differ by 0.05 e or more.", "A Bader charge is not an oxidation state: in a salt it's usually smaller, and in an alloy it also counts how the atoms share the space.", "Our own script averages the atoms' charges, and gives any maximum of the density on a bond between two like atoms of a non-metal or metalloid to those atoms.", "The values leave out spin–orbit coupling.", "The remaining notes are on the crystal's structure and ground state.", "With spin–orbit coupling a gap in r²SCAN is usually too narrow, so it needn't be nearer the real one than the gap without."], "caution": "The crystal's structure or ground state is in some doubt; see the notes after the results.", "values": {"mean_charges_e": {"Sr": 1.63, "Bi": 2.24, "O": -1.29}, "charges_of_unlike_sites_e": {"Bi1": 2.51, "Bi2": 1.98}, "mean_basin_volumes_Å3": {"Sr": 17.0, "Bi": 14.9, "O": 15.2}}, "structure": {"cell": {"a": 5.948, "b": 6.128, "c": 10.362, "beta": 124.94}, "sites": [["Sr", "4e", 0.2365, 0.0502, 0.7507], ["Bi", "2a", 0, 0, 0], ["Bi", "2d", 0.5, 0, 0.5], ["O", "4e", 0.1298, 0.2154, 0.4413], ["O", "4e", 0.2344, 0.6932, 0.4476], ["O", "4e", 0.3419, 0.0417, 0.2376]], "relaxed_in": "r²SCAN", "starting_structure": "a measured one from the Crystallography Open Database"}, "ground_state": {"method": "r²SCAN", "program": "our DFT code", "energy_above_hull_meV_per_atom": 0, "magnetic_order": "none"}, "notes_on_the_results": {"notes": ["The remaining notes are on the crystal's structure and ground state.", "Learned potentials relaxed some other structures of this formula and put them higher, and DFT didn't calculate them, so one may still be lower.", "At its size, the gap in r²SCAN is typically 20 to 40% too narrow, by our tests, and can be under half the real one."]}, "run_times": {"this_property": ["Our DFT code, r²SCAN single point with Bader charges (20 atoms, 126 k-points): 6 s on 16 vCPUs (AMD EPYC)."]}}